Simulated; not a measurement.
{"formula": "Sr2LaInO", "space_group": "P4/mmm", "property": "Bader charges", "method": {"name": "r²SCAN+rVV10, with Bader's analysis of the density", "program": "our DFT code", "known_error": "In our tests on over 100 crystals, our DFT code's and VASP's mean charges of an element differed by 0.01 e in the median, and by about 0.3 e at most, in perchlorates, where our DFT code's match a calculation with all the electrons."}, "notes": ["A Bader charge is not an oxidation state: in a salt it's usually smaller, and in an alloy it also counts how the atoms share the space.", "Our own script averages the atoms' charges, and gives any maximum of the density on a bond between two like atoms of a non-metal or metalloid to those atoms.", "Electrons between the atoms, as in an electride, count as an atom's unless the density has a maximum there."], "caution": "The crystal's structure or ground state is in some doubt; see the notes after the results.", "values": {"mean_charges_e": {"Sr": 1.27, "La": 1.28, "In": -2.3, "O": -1.51}, "mean_basin_volumes_Å3": {"Sr": 20.3, "La": 27.2, "In": 51.7, "O": 15.3}}, "structure": {"cell": {"a": 5.118, "c": 5.146}, "sites": [["Sr", "2e", 0, 0.5, 0.5], ["La", "1a", 0, 0, 0], ["In", "1c", 0.5, 0.5, 0], ["O", "1b", 0, 0, 0.5]], "relaxed_in": "r²SCAN+rVV10", "starting_structure": "a calculated one from the Alexandria database"}, "ground_state": {"method": "r²SCAN+rVV10", "program": "our DFT code", "energy_above_hull_meV_per_atom": 3, "magnetic_order": "none"}, "notes_on_the_results": {"notes": ["The remaining notes are on the crystal's structure and ground state.", "The ground state's bands, in r²SCAN+rVV10, touch or overlap only slightly, and that functional can close a real gap."]}, "run_times": {"this_property": ["Our DFT code, r²SCAN+rVV10 single point with Bader charges (5 atoms, 640 k-points): 15 s on 4 vCPUs (AMD EPYC)."]}}